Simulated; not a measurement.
{"formula": "Mg2Ge", "space_group": "Pnma", "property": "optical response and colour of a metal", "method": {"name": "r²SCAN", "program": "dft", "known_error": "In our tests on 21 metals, its reflectance near 633 nm missed the measured one by 4 percentage points in the median, but by 19 to 28 in copper, TiN and AuAl₂, and in an earlier test by 38 in VN."}, "notes": ["The spectrum is that of independent particles, without local fields or spin–orbit coupling. The free electrons' damping isn't calculated, but taken as 0.1 eV. The transitions between bands are smeared by 0.1 eV, and their lifetimes, which would smooth peaks and dips, are left out.", "A reflectance is a flat surface's at normal incidence, and the colour is that of its mirror reflection in daylight. They and ε are means over polarisations. The film is free-standing and has that mean ε, and the sunlight is AM1.5G. The sphere is far smaller than the wavelength, and a value for a range is a mean over photon energy.", "The lowest plasmon is taken as the first energy at which ε₁ rises through zero with an ε₂ under 2, or under 5 if that zero is sharp. The strongest peak of energy loss can lie far higher. Over 8 eV ε₁ often grazes zero, so the plasmon can be many eV wide, and another zero could have counted. Its energy hasn't been tested against measurement."], "values": {"unscreened_plasma_energy_of_free_electrons_eV": 2.17, "least_unscreened_plasma_energy_over_polarisations_eV": 1.82, "polarisation_of_plasmon_and_onset": "along a", "lowest_plasmon_eV": 13.88, "interband_onset_eV": null, "reflectance_percent": {"450 nm": 62, "550 nm": 57, "633 nm": 56, "650 nm": 55}, "permittivity_at_633_nm": {"ε1": 23, "ε2": 30}, "interband_ε2": {"0.5 eV": 3.5, "0.75 eV": 1.5, "1 eV": 3.5, "1.25 eV": 9.5, "1.5 eV": 16, "2 eV": 30, "3 eV": 31, "5 eV": 5.6}, "colour_CIELAB": {"L*": 80, "a*": 0, "b*": -4, "C*": 4}, "sunlight_absorbed_by_an_opaque_piece_percent": 47, "daylight_through_a_10_nm_film_percent": 13, "width_of_hyperbolic_range_eV": 0.0, "absorption_of_a_small_sphere_in_water_um2_per_um3": {"400 to 700 nm": 6.7, "700 to 1350 nm": 1.4}, "mean_interband_ε2_from_800_to_2500_nm": 6.4}, "structure": {"cell": {"a": 7.049, "b": 4.221, "c": 8.043}, "sites": [["Mg", "4c", 0.0312, 0.25, 0.1659], ["Mg", "4c", 0.1399, 0.25, 0.5617], ["Ge", "4c", 0.2524, 0.25, 0.8761]], "relaxed_in": "r²SCAN", "starting_structure": "a calculated one from the Open Quantum Materials Database"}, "ground_state": {"method": "r²SCAN", "program": "dft", "energy_above_hull_meV_per_atom": 93, "magnetic_order": "none"}, "notes_on_the_results": {"notes": ["The free electrons' plasma energy is 2.17 eV (2.4 along a, 2.2 along b and 1.8 along c). The plasmon is given for light polarised along a, where the crystal conducts best. That polarisation's ε₁ first rises through zero at 0.46 eV, but with an ε₂ of 14 that is too damped to count as a plasmon. The lowest zero that is sharp, or has little loss, is the plasmon at 13.88 eV.", "Up to 8 eV, the mean ε₂ of the transitions between bands has a local peak of 36 at 2.6 eV. For light polarised along a, the ε₂ of the transitions between bands is already over 1 at 0.3 eV, the lowest energy that is looked at, so no onset is given. A clear window, in which it stays under 1 just above the plasmon, is looked for only where the plasmon lies under 5 eV.", "At 633 nm, depending on the polarisation, it reflects 60% along a, 53% along b and 54% along c, a contrast of 7 points.", "The absorption of a small sphere of it in water has no strong, clear peak between 0.5 and 5 eV, but rises to 59 μm² per μm³ by 5 eV. The sphere's plasmon needs ε₁ near −3.5 and a small ε₂.", "From 2.64 eV to 2.86 eV, ε₁ is negative for one polarisation and positive for another, and that is the widest of several such stretches. But to count as hyperbolic it has to be larger in size than ε₂ in both, and no such range is 0.05 eV wide. Within that stretch it comes nearest at 2.79 eV, where ε is −2.9 + 27i along a, −0.44 + 38i along b and 4.0 + 37i along c.", "The remaining notes are on the crystal's structure and ground state.", "The crystal lies 93 meV per atom above another structure of this formula, a measured one (COD 9009014) in space group Fm-3m."]}, "run_times": {"this_property": ["r²SCAN single point with independent-particle optics (12 atoms, 240 k-points, 60-point k-mesh for the optics, 138 bands, k·p interpolation between the k-points): 79 s on 4 vCPUs (AMD EPYC)."]}}